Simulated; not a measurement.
{"formula": "Hg2Cr2O8·H2O", "space_group": "C2/c", "property": "band gap", "method": {"name": "HSE06, without phonons or spin–orbit coupling, but for the values that name the coupling", "program": "dft", "known_error": "We have no test on chromates, and in our tests on 35 oxides of other early transition metals with wide gaps, HSE06 lay 1.0 eV above the measured edge of absorption on average."}, "notes": ["The chromate ion also absorbs light below this gap, by an excitation within the ion, so the gap is no edge of absorption.", "HSE06's band edges were sought on its k-mesh, at points where the ground state's bands lie at or near their edges, and where its own levels pointed to a narrower gap. So a place that symmetry doesn't fix is usually taken from those bands, and is only rough.", "The change that spin–orbit coupling makes to the gap is from HSE06 made self-consistent with it.", "Coordinates of k are in the reciprocal axes of the conventional cell."], "values": {"band_gap_eV": 3.45, "gap_type": "indirect", "valence_top_at": "near k = (0, 0.36, 0)", "conduction_bottom_at": "near k = (0.49, 0.31, −0.35)", "least_direct_gap_eV": 3.5, "least_direct_gap_at": "near k = (0.45, 0.45, −0.22)", "band_gap_with_spin_orbit_eV": 3.41, "least_direct_gap_with_spin_orbit_eV": 3.46}, "structure": {"cell": {"a": 11.892, "b": 5.113, "c": 13.065, "beta": 108.53}, "sites": [["Hg", "8f", 0.1245, 0.2245, 0.3743], ["Cr", "8f", 0.1489, 0.3068, 0.0983], ["O", "4e", 0, 0.8538, 0.25], ["O", "8f", 0.049, 0.3617, 0.1651], ["O", "8f", 0.0857, 0.1701, 0.9847], ["O", "8f", 0.2008, 0.4001, 0.573], ["O", "8f", 0.2458, 0.3742, 0.8302], ["H", "8f", 0.0325, 0.264, 0.708]], "relaxed_in": "r²SCAN+rVV10", "starting_structure": "a measured one from the Crystallography Open Database"}, "ground_state": {"method": "r²SCAN+rVV10", "program": "dft", "energy_above_hull_meV_per_atom": 1, "band_gap_eV": 2.38, "band_gap_with_spin_orbit_eV": 2.33, "magnetic_order": "none"}, "notes_on_the_results": {"notes": ["At their nearest, the two edges' k-points lie 0.28 Å⁻¹ apart."]}, "run_times": {"this_property": ["HSE06 single point with band energies, 2 runs (30 atoms): 24 s (15 k-points, bands at 3 k-points) and 52 s (30 k-points, bands at 8 k-points) on 16 vCPUs.", "HSE06+SOC single point with band energies (30 atoms, 15 k-points, bands at 3 k-points): 1.8 min on 32 vCPUs (AMD EPYC).", "Together these used 78 vCPU-minutes."]}}